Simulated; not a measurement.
{"formula": "GaAlSb2", "space_group": "P-4m2", "property": "effective masses", "method": {"name": "r²SCAN+rVV10 without spin–orbit coupling or phonons, as the bare bands' conductivity masses, averaged over each edge's carriers at 300 K", "program": "The DFT code and BoltzTraP2 26.3.1", "known_error": "In our tests against HSE06 with spin–orbit coupling, r²SCAN's mean masses were 8% off for the electrons of 12 semiconductors and 13% off for the holes of nine, which were mostly too light."}, "notes": ["A carrier's mass is the harmonic mean over directions.", "The distance to the next band is the least at one k-point, among the states within 0.1 eV of the edge.", "Spin–orbit coupling on its heavy atoms can change the masses markedly.", "Spin–orbit coupling splits a degenerate valence top, and can make the holes' density-of-states mass lighter.", "The remaining notes are on the crystal's structure and ground state.", "Without spin–orbit coupling, a narrow gap in r²SCAN+rVV10 of a compound of Sb, Te, Hg or Tl can be too wide as well as too narrow.", "With spin–orbit coupling a gap in r²SCAN+rVV10 is usually too narrow, so it needn't be nearer the real one than the gap without."], "structure": {"cell": {"a": 4.338, "c": 6.129}, "sites": [["Ga", "1a", 0, 0, 0], ["Al", "1c", 0.5, 0.5, 0.5], ["Sb", "2g", 0, 0.5, 0.2487]], "relaxed_in": "r²SCAN+rVV10", "starting_structure": "a calculated one from the Open Quantum Materials Database"}, "values": {"electron_mass_mₑ": 0.14, "electron_masses_by_direction_mₑ": {"in the ab plane": 0.14, "along c": 0.14}, "electron_density_of_states_mass_mₑ": 0.23, "effective_density_of_conduction_states_at_300_K_per_cm3": 2.8e+18, "conduction_bottom_at": "R", "distance_to_the_next_conduction_band_eV": 0.89, "hole_mass_mₑ": 0.33, "hole_masses_by_direction_mₑ": {"in the ab plane": 0.33, "along c": 0.33}, "hole_density_of_states_mass_mₑ": 1.0, "effective_density_of_valence_states_at_300_K_per_cm3": 2.6e+19, "valence_top_at": "Γ", "distance_to_the_next_valence_band_eV": 0.0}, "ground_state": {"method": "r²SCAN+rVV10", "program": "dft", "energy_above_hull_meV_per_atom": 4, "magnetic_order": "none"}, "notes_on_the_results": {"notes": ["Two bands meet at the valence top."]}, "run_times": {"this_property": ["r²SCAN+rVV10 single point with band energies, 6 runs (4 atoms, 245 k-points): from 6 s (bands at 60 k-points) to 20 s (bands at 250 k-points) on 4 vCPUs, summing to 69 s.", "BoltzTraP2, band interpolation and Boltzmann transport (4 atoms, 4 bands, 751 irreducible k-points): 30 s on 4 vCPUs (AMD EPYC).", "Together these used 6.6 vCPU-minutes."]}}